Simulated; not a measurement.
{"subject": "A step of wet etching: the Si–Ge bond of Si(GeH₃)(OH)₂–GeH₃, attacked in water by water, with 1 further water molecule", "context": "The cluster is a free molecule that stands for one site of SiGe, with no lattice to hold it. The etchant is met in rinses and every aqueous bath. Clusters and etchants are crossed systematically, so this needn't be a workable etch, and one step's rate isn't a film's etch rate.", "cluster_smiles": "O[Si:1](O)([GeH3])[GeH3:2]", "etchant_smiles": "[OH2:3]", "numbered_atoms": "1 is the centre, 2 leaves it, and 3 or an atom like it attacks. Protons on N, O, S and halogens are free to move, so the names are of the starting forms.", "total_charge": 0, "method": {"search": "A learned potential (OrbMol-v2), with a correction for the solvent that we fitted to DFT, searched at random for the complexes, intermediates and saddles, with protons passing directly or by way of the other molecules. It kept only paths on which the named etchant breaks the named bond, though a water may bind the centre too, and which leave the cluster's other bonds whole. So an attack by another of the molecules, on another bond or on a capping group may be faster. Most of that search ran on a quicker network that we taught to copy the potential, which then refined the lowest. All structures are closed shells, so no path by way of radicals, or of the solid's own electrons and holes, was searched.", "structures_and_vibrations": "B3LYP-D4 in PySCF, in a C-PCM continuum of water with SMD's radii (but at least 2 Å for metals), then converged the lowest candidates, followed each saddle downhill to both its ends by relaxations in short steps, and gave the vibrations, by differences of its forces. Its basis is def2-SVP on H to F, and def2-TZVP on heavier atoms without the main groups' f functions, with diffuse functions on N, chalcogens and halogens. Every structure, vibration and energy here is from DFT or beyond. ", "energies": "Final energies are single points by PySCF, in the def2-TZVPD basis with density fitting, in SMD's continuum of water at 25 °C, with SMD18's radii for Br and I and at least 2 Å for each metal. Elements past Kr have def2's scalar-relativistic core potentials, and there is no other relativity, no spin–orbit coupling and no counterpoise correction. The second continuum is C-PCM, with 1.2 times the van der Waals radii (1.32 Å for H, and at least 2.4 Å for metals) and no surface tensions. The values in a vacuum are on the same structures. There most ions with two or more negative charges don't bind their last electrons, which only the basis holds in. CCSD(T) is a composite estimate of its basis limit in a vacuum, with ωB97M-V's solvation energy added: Hartree–Fock in quadruple zeta, MP2's correlation extrapolated from triple and quadruple zeta (both by PySCF), and Psi4's DLPNO-CCSD(T) less its local MP2 in triple zeta, with its normal cut-offs, but for a tight one on pairs and looser ones on triples. The bases are jun-cc-pV(n+d)Z for H, B to F and Al to Cl, cc-pwCVnZ for the d block, and aug-cc-pwCVnZ less its highest diffuse shell for the heavier p block, with core potentials from Cu on. The d block's outer cores and the heavier p block's d shells are correlated, and other cores are frozen. On 14 small reactions of ours, the local approximation was 0.014 eV (0.6% of their mean size) from canonical CCSD(T) on average, and at most 0.04 eV (3%), and bound every complex a little too weakly.", "charges_and_bond_orders": "Charges, Wiberg's bond orders (both in intrinsic atomic orbitals) and frontier levels are ωB97M-V's in SMD. Atoms are numbered by their lines in that point's own structure, and angles are in degrees.", "free_energies": "A free energy adds to each method's energy the zero-point and thermal terms of a rigid rotor and harmonic oscillator, with Grimme's free-rotor entropy for soft modes, at 1 mol/L. Each state is the lowest arrangement that was found for it, with no symmetry number or entropy of conformers, so values are for one bond. Changes of conformer and of hydrogen bonds, the moves of protons away from an intermediate's centre or within the reactants' and products' complexes, and a metal's uptake of water are all taken to be fast.", "barriers_and_rates": "The barrier is the largest rise in free energy along the path, from the separate reactants, their complex, or any intermediate that is reached before that rise's top. B3LYP-D4, with estimated thermal terms, judges which minima off the path are so reached. But where such a minimum seemed deep enough to raise the barrier, and its way in lay within about 30 kJ/mol of that top, ωB97M-V at 25 °C settles it for all methods. Every method's barrier is along the path that is lowest by ωB97M-V, which needn't be its own lowest. Rates are Eyring's, with no tunnelling or recrossing. The continuum is that of pure water at 25 °C at every temperature, which is a rough stand-in for a hot or concentrated bath, and its own entropy is counted in the energy. Bringing molecules together costs a gas's entropy here, so a barrier from the separate reactants probably grows too fast with temperature, by roughly 15 kJ/mol in 100 K, and these rates give no reliable activation energy."}, "known_errors": "These calculations missed their check against measurements, in every method. On 31 measured rates of molecules in water, ωB97M-V's barriers are 13 kJ/mol (17%) off on average, which is over a hundredfold in rate. It orders 49 of 53 clearly different pairs of molecules' rates rightly, but its differences are about as far off as the measured ones are large. Against 19 etch rates of Si, Ge and their compounds, each taken as one site's barrier, it's 27 kJ/mol (30%) off, and orders only 16 of 21 clear pairs rightly, so it doesn't predict selectivities. Its 22 activation energies are 30 kJ/mol (51%) too low on average. No molecule tested an oxidation, fluoride's attack on Si, or any bond of Si or Ge but Si–O, and nothing tested HfO₂, ZrO₂, a low-k film or any III–V compound but AlN. For bonds of Ge, ωB97M-V rightly makes SiGe slower than Si in TMAH, but with a barrier 40 kJ/mol (46%) too high. That of Ge in H₂O₂ is 57 (83%) too high, which wrongly makes it slower than Si there, though it really etches far faster. In our own tests, three new searches in place of the one, with an earlier and less thorough way of following them up, moved 102 barriers by 4 kJ/mol (6%) on average, 13 of them by over 10, and by at most 26. Converging and vibrating the structures again in a triple-zeta basis on every atom moved 21 smaller cases' barriers by 1.2 kJ/mol (1.4%) on average, and by at most 4. The forces leave out the grid's response. Adding it, on a finer grid, moved 34 structures' free energies by 0.3 kJ/mol on average (0.4% of a typical barrier), and by at most 3.", "separate_reactants": {"about": "The zero of every level is the cluster alone at 1 mol/L, and the etchant together with its waters at 27.7 mol/L, which is pure water's 55.3 shared among such clusters, each in the continuum.", "cluster": {"centre": "Si2", "centre's_charge": 1.14, "centre's_neighbours": [{"atoms": "Si2–Ge5", "group": "GeH₃, which leaves", "length_ang": 2.399, "bond_order": 0.91, "charge": 0.15}, {"atoms": "Si2–O1", "group": "OH", "length_ang": 1.664, "bond_order": 0.75, "charge": -0.91, "hydrogen_bonds_accepted": 0, "angle_from_the_leaving_atom": 110}, {"atoms": "Si2–O3", "group": "OH", "length_ang": 1.664, "bond_order": 0.75, "charge": -0.91, "hydrogen_bonds_accepted": 0, "angle_from_the_leaving_atom": 110}, {"atoms": "Si2–Ge4", "group": "GeH₃", "length_ang": 2.386, "bond_order": 0.94, "charge": 0.19, "angle_from_the_leaving_atom": 115}], "highest_filled_eV": -9.09, "lowest_empty_eV": 0.843}, "etchant_with_its_waters": {"molecules": "2 H₂O", "highest_filled_eV": -11.431}}, "mechanism": "direct: no adduct of the new group was found to lie on the path", "lowest_path_found": [{"point": "the reactants' complex", "molecules": "Ge₂SiH₈O₂ + 2 H₂O", "free_energy_at_25_C_kJ_per_mol": {"ωB97M-V": 12.3, "PBE0-D3(BJ)": 8.7, "r²SCAN-D4": 6.9, "LC-ωPBE-D3(BJ)": 14.4, "ωB97M-V in C-PCM": 9.8}, "energy_without_thermal_terms_by_ωB97M-V_kJ_per_mol": -35.8, "centre": "Si2", "centre's_charge": 1.14, "centre's_neighbours": [{"atoms": "Si2–Ge5", "group": "GeH₃, which leaves", "length_ang": 2.388, "bond_order": 0.94, "charge": 0.19}, {"atoms": "Si2–O1", "group": "OH", "length_ang": 1.656, "bond_order": 0.77, "charge": -0.93, "hydrogen_bonds_accepted": 0, "angle_from_the_leaving_atom": 107}, {"atoms": "Si2–O3", "group": "OH", "length_ang": 1.66, "bond_order": 0.76, "charge": -0.93, "hydrogen_bonds_accepted": 0, "angle_from_the_leaving_atom": 107}, {"atoms": "Si2–Ge4", "group": "GeH₃", "length_ang": 2.403, "bond_order": 0.9, "charge": 0.13, "angle_from_the_leaving_atom": 114}]}, {"point": "saddle 1", "what": "Between the two ends of its descents, Si2–O6 forms, Si2–Ge5 breaks and H17 moves from O6 to O7.", "unstable_mode_per_cm": "282i", "that_mode_mostly_changes": ["O7–H17", "O6–H17"], "free_energy_at_25_C_kJ_per_mol": {"ωB97M-V": 87.5, "PBE0-D3(BJ)": 89.1, "r²SCAN-D4": 79.6, "LC-ωPBE-D3(BJ)": 106.0, "ωB97M-V in C-PCM": 93.7}, "energy_without_thermal_terms_by_ωB97M-V_kJ_per_mol": 53.5, "centre": "Si2", "centre's_charge": 1.5, "centre's_neighbours": [{"atoms": "Si2–Ge5", "group": "GeH₃, which leaves", "length_ang": 3.297, "bond_order": 0.18, "charge": -0.37}, {"atoms": "Si2–O1", "group": "OH", "length_ang": 1.648, "bond_order": 0.75, "charge": -0.9, "hydrogen_bonds_accepted": 0, "angle_from_the_leaving_atom": 78}, {"atoms": "Si2–O3", "group": "OH", "length_ang": 1.647, "bond_order": 0.75, "charge": -0.91, "hydrogen_bonds_accepted": 0, "angle_from_the_leaving_atom": 82}, {"atoms": "Si2–Ge4", "group": "GeH₃", "length_ang": 2.377, "bond_order": 0.91, "charge": 0.16, "angle_from_the_leaving_atom": 81}, {"atoms": "Si2–O6", "group": "OH₂", "length_ang": 1.732, "bond_order": 0.56, "charge": -0.75, "hydrogen_bonds_accepted": 0, "angle_from_the_leaving_atom": 174}], "other_changing_bonds": [{"atoms": "O6–H17", "length_ang": 1.182, "bond_order": 0.43}, {"atoms": "O7–H17", "length_ang": 1.228, "bond_order": 0.39}], "other_imaginary_modes_counted_as_real_per_cm": ["51i", "20i"]}, {"point": "intermediate 1", "what": "an intermediate with the bond broken and a new group on the centre", "molecules": "GeSiH₆O₃ + GeH₃⁻ + H₃O⁺", "free_energy_at_25_C_kJ_per_mol": {"ωB97M-V": 81.2, "PBE0-D3(BJ)": 80.9, "r²SCAN-D4": 71.4, "LC-ωPBE-D3(BJ)": 101.8, "ωB97M-V in C-PCM": 90.9}, "energy_without_thermal_terms_by_ωB97M-V_kJ_per_mol": 38.1, "centre": "Si2", "centre's_charge": 1.58, "centre's_neighbours": [{"atoms": "Si2–Ge5", "group": "GeH₃, which leaves", "length_ang": 4.202, "bond_order": 0, "charge": -0.33}, {"atoms": "Si2–O1", "group": "OH", "length_ang": 1.631, "bond_order": 0.78, "charge": -0.93, "hydrogen_bonds_accepted": 0, "angle_from_the_leaving_atom": 47}, {"atoms": "Si2–O3", "group": "OH", "length_ang": 1.64, "bond_order": 0.79, "charge": -0.9, "hydrogen_bonds_accepted": 0, "angle_from_the_leaving_atom": 157}, {"atoms": "Si2–Ge4", "group": "GeH₃", "length_ang": 2.379, "bond_order": 0.9, "charge": 0.15, "angle_from_the_leaving_atom": 87}, {"atoms": "Si2–O7", "group": "OH", "length_ang": 1.685, "bond_order": 0.64, "charge": -0.85, "hydrogen_bonds_accepted": 1, "angle_from_the_leaving_atom": 81}], "imaginary_modes_counted_as_real_per_cm": ["22i"]}, {"point": "saddle 2", "what": "Between the two ends of its descents, H16 moves from O6 to Ge5.", "unstable_mode_per_cm": "263i", "that_mode_mostly_changes": ["Ge5–H16"], "free_energy_at_25_C_kJ_per_mol": {"ωB97M-V": 81.7, "PBE0-D3(BJ)": 82.0, "r²SCAN-D4": 72.0, "LC-ωPBE-D3(BJ)": 101.1, "ωB97M-V in C-PCM": 92.6}, "energy_without_thermal_terms_by_ωB97M-V_kJ_per_mol": 40.7, "centre": "Si2", "centre's_charge": 1.58, "centre's_neighbours": [{"atoms": "Si2–Ge5", "group": "GeH₃, which leaves", "length_ang": 4.319, "bond_order": 0, "charge": -0.38}, {"atoms": "Si2–O1", "group": "OH", "length_ang": 1.688, "bond_order": 0.64, "charge": -0.84, "hydrogen_bonds_accepted": 1, "angle_from_the_leaving_atom": 82}, {"atoms": "Si2–O3", "group": "OH", "length_ang": 1.63, "bond_order": 0.78, "charge": -0.93, "hydrogen_bonds_accepted": 0, "angle_from_the_leaving_atom": 44}, {"atoms": "Si2–Ge4", "group": "GeH₃", "length_ang": 2.378, "bond_order": 0.9, "charge": 0.15, "angle_from_the_leaving_atom": 89}, {"atoms": "Si2–O7", "group": "OH", "length_ang": 1.639, "bond_order": 0.79, "charge": -0.9, "hydrogen_bonds_accepted": 0, "angle_from_the_leaving_atom": 154}], "other_changing_bonds": [{"atoms": "Ge5–H16", "length_ang": 2.405, "bond_order": 0.07}]}, {"point": "the products' complex", "molecules": "GeSiH₆O₃ + GeH₄ + H₂O", "free_energy_at_25_C_kJ_per_mol": {"ωB97M-V": -83.3, "PBE0-D3(BJ)": -70.4, "r²SCAN-D4": -82.6, "LC-ωPBE-D3(BJ)": -76.7, "ωB97M-V in C-PCM": -76.3}, "energy_without_thermal_terms_by_ωB97M-V_kJ_per_mol": -118.5, "centre": "Si2", "centre's_charge": 1.6, "centre's_neighbours": [{"atoms": "Si2–Ge5", "group": "GeH₄, which leaves", "length_ang": 4.504, "bond_order": 0, "charge": 0.39}, {"atoms": "Si2–O1", "group": "OH", "length_ang": 1.651, "bond_order": 0.73, "charge": -0.91, "hydrogen_bonds_accepted": 0}, {"atoms": "Si2–O3", "group": "OH", "length_ang": 1.649, "bond_order": 0.74, "charge": -0.91, "hydrogen_bonds_accepted": 0}, {"atoms": "Si2–Ge4", "group": "GeH₃", "length_ang": 2.388, "bond_order": 0.88, "charge": 0.1}, {"atoms": "Si2–O7", "group": "OH", "length_ang": 1.638, "bond_order": 0.77, "charge": -0.94, "hydrogen_bonds_accepted": 0}], "imaginary_modes_counted_as_real_per_cm": ["42i"]}], "barrier": {"at_25_C_kJ_per_mol": {"ωB97M-V": 87.5, "PBE0-D3(BJ)": 89.1, "r²SCAN-D4": 79.6, "LC-ωPBE-D3(BJ)": 106.0, "ωB97M-V in C-PCM": 93.7}, "range_over_the_methods_kJ_per_mol": 26.4, "that_range_as_percent_of_ωB97M-V's_barrier": 30, "by_ωB97M-V_it_runs": "from the separate reactants to saddle 1", "its_parts_by_ωB97M-V_kJ_per_mol": {"energy_in_a_vacuum": 126.0, "the_continuum": -72.6, "zero_point_energy": -2.6, "thermal_enthalpy": -2.3, "minus_T_times_entropy": 38.9}, "the_same_rise_by_the_structures'_B3LYP-D4_kJ_per_mol": 100.9}, "rates": [{"celsius": 25, "barrier_by_ωB97M-V_kJ_per_mol": 87.5, "log10_of_the_rate_per_second_in_pure_water": {"ωB97M-V": -2.5, "PBE0-D3(BJ)": -2.8, "r²SCAN-D4": -1.1, "LC-ωPBE-D3(BJ)": -5.8, "ωB97M-V in C-PCM": -3.6}}, {"celsius": 80, "barrier_by_ωB97M-V_kJ_per_mol": 95.2, "log10_of_the_rate_per_second_in_pure_water": {"ωB97M-V": -1.2, "PBE0-D3(BJ)": -1.5, "r²SCAN-D4": 0.0, "LC-ωPBE-D3(BJ)": -3.9, "ωB97M-V in C-PCM": -2.1}}, {"celsius": 160, "barrier_by_ωB97M-V_kJ_per_mol": 106.4, "log10_of_the_rate_per_second_in_pure_water": {"ωB97M-V": 0.1, "PBE0-D3(BJ)": -0.1, "r²SCAN-D4": 1.1, "LC-ωPBE-D3(BJ)": -2.1, "ωB97M-V in C-PCM": -0.6}}], "net_reaction": {"about": "That bond's reaction with the neutral reagent, between separate molecules in the continuum with no explicit water, each at 1 mol/L but for water, which is pure. Against eight measured equilibria, ωB97M-V's net reactions are 28 kJ/mol (109%) too favourable for the four in which HF replaces a borate's OH, and 6 (47%) off on average for the rest.", "smiles": "O + O[Si](O)([GeH3])[GeH3] >> O[Si](O)(O)[GeH3] + [GeH4]", "free_energy_at_25_C_kJ_per_mol": {"ωB97M-V": -110.1, "PBE0-D3(BJ)": -94.5, "r²SCAN-D4": -108.8, "LC-ωPBE-D3(BJ)": -100.9, "CCSD(T)": -106.2, "ωB97M-V in C-PCM": -114.1}, "energy_without_thermal_terms_by_ωB97M-V_kJ_per_mol": -93.9}, "other_saddles_or_held_points": {"about": "These are the structures' own B3LYP-D4 energies, with no thermal terms, above the reactants' complex. None is on the paths above.", "list": [{"between": ["the reactants' complex", "an adduct"], "is_a_saddle": true, "energy_kJ_per_mol": 102.4, "changing_bonds_ang": ["Si–O 1.92"]}, {"between": ["the products' complex", "an adduct"], "is_a_saddle": true, "energy_kJ_per_mol": 113.4, "changing_bonds_ang": ["Si–Ge 3.10"]}, {"between": ["intermediate 1", "an adduct"], "is_a_saddle": true, "energy_kJ_per_mol": 116.3, "changing_bonds_ang": ["Si–Ge 3.07", "O–H 1.32", "O–H 1.11"]}]}, "starts_in_the_search": 9018, "series": ["Si–GeH₃, with OH or GeH₃ on the centre, in which what changes is the number of GeH₃ groups on the centre", "Si(GeH₃)–GeH₃, with H or OH on the centre, in which what changes is the number of OH groups on the centre", "Si(GeH₃)–GeH₃, with OH or F on the centre, in which what changes is the number of F groups on the centre", "M(OH)₂ with two M′H₃ groups, one of which leaves, in which what changes is the elements M and M′", "Si(GeH₃)(OH)₂–GeH₃ with each etchant"], "structures_ang": {"the separate cluster": ["O -1.335 -1.035 1.150", "Si -0.541 0.064 0.185", "O -1.574 1.255 -0.349", "Ge 1.015 1.164 1.622", "Ge 0.428 -1.064 -1.697", "H -1.884 -1.717 0.731", "H -2.167 1.060 -1.092", "H 0.290 1.842 2.804", "H 2.030 0.153 2.190", "H 1.793 2.245 0.845", "H 1.190 -0.071 -2.600", "H 1.421 -2.152 -1.238", "H -0.665 -1.744 -2.552"], "the reactants' complex": ["O -0.359 -1.667 0.597", "Si 0.637 -0.344 0.638", "O 1.467 -0.167 -0.789", "Ge -0.683 1.631 1.003", "Ge 2.262 -0.736 2.344", "O -2.187 -1.299 -1.378", "O -0.401 0.358 -2.756", "H -1.096 -1.613 -0.068", "H 0.909 0.059 -1.571", "H -1.611 1.918 -0.201", "H -1.578 1.501 2.255", "H 0.209 2.878 1.201", "H 1.580 -0.892 3.719", "H 3.076 -2.018 2.064", "H 3.248 0.447 2.436", "H -0.658 1.293 -2.790", "H -2.952 -0.779 -1.087", "H -1.664 -0.687 -1.944", "H -0.199 0.118 -3.674"], "saddle 1": ["O 1.714 -0.075 -0.449", "Si 0.086 0.123 -0.286", "O -0.426 1.066 0.963", "Ge -1.262 -1.718 -0.951", "Ge 0.763 -1.965 2.175", "O -0.164 1.339 -1.494", "O -0.381 3.715 -1.154", "H 2.111 -0.779 0.094", "H -0.411 0.584 1.810", "H -1.826 -1.517 -2.380", "H -0.434 -3.015 -0.936", "H -2.447 -1.865 0.021", "H 0.375 -3.503 2.324", "H 2.233 -2.238 1.587", "H 1.246 -1.768 3.684", "H 0.064 1.155 -2.420", "H -0.267 2.501 -1.303", "H -1.253 3.923 -0.772", "H 0.278 4.035 -0.512"], "intermediate 1": ["O 0.712 1.576 0.313", "Si 0.036 0.660 1.482", "O 0.469 1.246 2.951", "Ge -2.339 0.536 1.432", "Ge -0.062 0.468 -2.715", "O 1.823 -1.784 -0.801", "O 0.708 -0.869 1.261", "H 0.487 1.347 -0.642", "H 1.406 1.401 3.156", "H -2.858 -0.409 2.533", "H -2.797 -0.002 0.063", "H -2.956 1.931 1.647", "H 0.437 0.822 -4.188", "H -1.504 -0.044 -3.163", "H 0.570 -1.032 -2.790", "H 1.375 -1.397 0.062", "H 2.732 -1.432 -0.860", "H 1.312 -1.428 -1.601", "H 0.450 -1.590 1.860"], "saddle 2": ["O 0.969 -0.641 1.360", "Si -0.715 -0.549 1.400", "O -1.033 0.993 0.975", "Ge -1.669 -2.213 -0.007", "Ge -0.051 1.922 -2.080", "O 2.384 0.980 0.077", "O -1.246 -0.820 2.927", "H 1.409 -1.487 1.549", "H -0.736 1.306 0.063", "H -3.207 -2.140 0.035", "H -1.201 -1.980 -1.456", "H -1.227 -3.622 0.435", "H -0.487 1.024 -3.316", "H 1.497 1.991 -2.507", "H -0.426 3.325 -2.722", "H 1.774 1.350 -0.621", "H 3.108 0.516 -0.387", "H -0.970 -0.230 3.647", "H 1.825 0.275 0.627"], "the products' complex": ["O -1.785 1.468 -0.824", "Si -1.690 0.534 0.534", "O -3.229 0.700 1.104", "Ge -1.131 -1.732 0.029", "Ge 2.052 0.699 -1.967", "O 1.713 -0.135 1.937", "O -0.640 1.146 1.632", "H -0.972 1.591 -1.338", "H -3.446 0.289 1.954", "H -2.161 -2.352 -0.939", "H 0.259 -1.835 -0.627", "H -1.111 -2.589 1.313", "H 1.312 1.719 -1.084", "H 2.770 -0.322 -1.066", "H 1.042 -0.031 -2.867", "H 1.549 -1.049 2.219", "H 2.143 -0.223 1.071", "H 3.089 1.433 -2.836", "H 0.235 0.689 1.752"]}, "run_times": ["search by a learned potential (OrbMol-v2) plus a model of solvation, 3 runs (11 to 19 atoms): 26 to 1,002 s each on 16 vCPUs (AMD EPYC, Intel Xeon).", "convergence of saddles, with the descents to their ends, by B3LYP-D4 in C-PCM water, in PySCF, 5 runs (19 atoms): 469 to 1,308 s each on 8 vCPUs (AMD EPYC, Intel Xeon).", "relaxation of the lowest candidates by B3LYP-D4 in C-PCM water, in PySCF, 3 runs (19 atoms): 246 to 414 s each on 8 vCPUs (AMD EPYC).", "vibrations by B3LYP-D4 in C-PCM water, in PySCF, 6 runs (13 to 19 atoms): 135 to 385 s each on 16 vCPUs (AMD EPYC).", "def2-TZVPD single points in PySCF, in four functionals in SMD water, and in ωB97M-V also in C-PCM and a vacuum, 13 runs (3 to 19 atoms): 18 to 450 s each on 4 vCPUs (AMD EPYC).", "relaxation of the lowest candidates by B3LYP-D4 in C-PCM water, in PySCF, 5 runs (3 to 13 atoms): 16 to 197 s each on 4 vCPUs (AMD EPYC).", "search by a learned potential (OrbMol-v2) plus a model of solvation, 3 runs (3 to 6 atoms): 10 to 25 s each on 4 vCPUs (AMD EPYC).", "vibrations by B3LYP-D4 in C-PCM water, in PySCF, 4 runs (3 to 11 atoms): 7 to 237 s each on 4 vCPUs (AMD EPYC, Intel Xeon)."]}